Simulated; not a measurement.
{"formula": "C6H8FeN4O3", "space_group": "P-1", "property": "spin–orbit splittings at the band edges", "method": {"name": "r²SCAN with spin–orbit coupling", "program": "dft", "known_error": "In our tests on 11 semiconductors with no atom heavier than tellurium, r²SCAN's split-off energies were typically 5% under the measured ones (in Carrier and Wei, arXiv:cond-mat/0403409), while its gaps are usually too narrow, and its spin splittings have had only one test against measurement (Sakano et al., arXiv:1205.3005)."}, "notes": ["The bands, and so the gap, were made self-consistent with spin–orbit coupling, with no atom moved.", "The crystal has an inversion, which with time reversal keeps every level twofold, so no band's spins are split.", "Coordinates of k are in the reciprocal axes of the conventional cell.", "The remaining notes are on the crystal's structure and ground state.", "In a crystal of molecules, the gap in r²SCAN+rVV10 was typically 35 to 45% narrower than by G₀W₀ in our tests."], "values": {"r²SCAN_gap_without_the_coupling_eV": 2.2, "r²SCAN_gap_with_the_coupling_eV": 2.2, "valence_top_at": "zone-boundary point k = (0.5, 0.5, 0)", "conduction_bottom_at": "zone-boundary point k = (0, 0, 0.5)", "valence_spin_splitting_meV": 0, "valence_spin_splitting_coefficient_α_eV_Å": 0, "conduction_spin_splitting_meV": 0, "conduction_spin_splitting_coefficient_α_eV_Å": 0}, "structure": {"cell": {"a": 6.792, "b": 7.509, "c": 9.311, "alpha": 77.34, "beta": 71.97, "gamma": 78.68}, "sites": [["Fe", "2i", 0.2696, 0.2835, 0.1349], ["C", "2i", 0.0247, 0.2079, 0.2246], ["C", "2i", 0.143, 0.762, 0.1131], ["C", "2i", 0.2048, 0.7167, 0.3691], ["C", "2i", 0.246, 0.4597, 0.2683], ["C", "2i", 0.2551, 0.5716, 0.4724], ["C", "2i", 0.3347, 0.2312, 0.4855], ["O", "2i", 0.1299, 0.8546, 0.7204], ["O", "2i", 0.2882, 0.4392, 0.8292], ["O", "2i", 0.4363, 0.0268, 0.82], ["N", "2i", 0.1993, 0.6464, 0.2454], ["N", "2i", 0.2792, 0.4162, 0.4093], ["N", "2i", 0.2788, 0.3866, 0.9592], ["N", "2i", 0.4464, 0.1091, 0.1667], ["H", "2i", 0.0265, 0.2132, 0.8664], ["H", "2i", 0.1746, 0.8625, 0.371], ["H", "2i", 0.2016, 0.8931, 0.0918], ["H", "2i", 0.2148, 0.6946, 0.0138], ["H", "2i", 0.2264, 0.1421, 0.485], ["H", "2i", 0.2764, 0.5639, 0.5834], ["H", "2i", 0.3253, 0.2367, 0.6032], ["H", "2i", 0.4934, 0.1757, 0.4276]], "relaxed_in": "r²SCAN+rVV10", "starting_structure": "a measured one from the Crystallography Open Database"}, "ground_state": {"method": "r²SCAN+rVV10", "program": "dft", "energy_above_hull_meV_per_atom": 391, "magnetic_order": "none"}, "notes_on_the_results": {"notes": ["Without the coupling, neither edge is a threefold level that lies clear of the other bands, so no split-off energy is given.", "The remaining notes are on the crystal's structure and ground state.", "Its volume ends 9% smaller than in the measured structure from which it began. The calculation leaves out thermal and zero-point expansion."]}, "run_times": {"this_property": ["r²SCAN single point, 2 runs (44 atoms): 10 s (24 k-points) and 15 s (96 k-points) on 16 vCPUs.", "r²SCAN single point with band energies, 2 runs (44 atoms, 24 k-points): 8 s (bands at 14 k-points) and 27 s (bands at 105 k-points) on 16 vCPUs (AMD EPYC).", "r²SCAN+SOC single point with band energies (44 atoms, 24 k-points, with a search for the band edges over many further k-points): 19 s on 16 vCPUs (AMD EPYC).", "Together these used 21 vCPU-minutes."]}}